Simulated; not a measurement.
{"formula": "Ra2InO3Cl", "space_group": "P4/nmm", "property": "band gap under pressure", "method": {"name": "r²SCAN, from cells of slightly less and more volume with the shape and atoms relaxed, at 0 K", "program": "dft", "known_error": "In our tests of r²SCAN on nine mostly stiff crystals without moments, the gap's dE/d ln V was on average 1.0 eV from the measured one and its dE/dP 7 meV per GPa, though a soft crystal's error per GPa can be many times that."}, "notes": ["The slopes leave out spin–orbit coupling, which can change them.", "The remaining notes are on the crystal's structure and ground state.", "Nearly all the compounds of Ra from which the hull is built are copies of like elements' compounds, so a missing competing phase is likelier than usual.", "The gap of an oxide of Zn, Cd, In or tetravalent Sn in r²SCAN is often half the real one."], "structure": {"origin_choice": 2, "cell": {"a": 4.297, "c": 15.564}, "sites": [["Ra", "2c", 0.25, 0.25, 0.0949], ["Ra", "2c", 0.25, 0.25, 0.3513], ["In", "2c", 0.25, 0.25, 0.7878], ["O", "2c", 0.25, 0.25, 0.9221], ["O", "4f", 0.75, 0.25, 0.2351], ["Cl", "2c", 0.25, 0.25, 0.5749]], "relaxed_in": "r²SCAN", "starting_structure": "a guess, made by putting other elements into another crystal's structure, with its cell estimated from like compounds, by learned potentials and a fit to DFT's volumes"}, "values": {"gap_slope_with_pressure_meV_per_GPa": 55.7, "gap_slope_with_log_volume_eV": -3.61, "least_direct_gap_slope_with_log_volume_eV": -4.46, "hydrostatic_bulk_modulus_GPa": 64.8}, "ground_state": {"method": "r²SCAN", "program": "dft", "energy_above_hull_meV_per_atom": 0, "band_gap_eV": 2.26, "band_gap_with_spin_orbit_eV": 2.26, "magnetic_order": "none"}, "notes_on_the_results": {"notes": ["With 2% less and more volume (steps of 0.02 in ln V), and the shape and atoms relaxed, the pressure changes by +1.42 and −1.18 GPa, which is a bulk modulus of 64.8 GPa. Each 1% of volume changes a by 0.23% and c by 0.54%.", "The r²SCAN gap changes by +78 meV when squeezed and by −66 meV when stretched, so dE/d ln V is −3.61 eV and dE/dP is 55.7 meV per GPa.", "The least direct gap changes by +95 meV when squeezed and by −84 meV when stretched, so its dE/d ln V is −4.46 eV and its dE/dP is 68.8 meV per GPa."]}, "run_times": {"this_property": ["r²SCAN relaxation in a fixed cell, 7 runs (14 atoms, 144 k-points): from 27 s (7 steps) to 51 s (6 steps) on 16 vCPUs, summing to 4.6 min.", "r²SCAN single point with band energies, 3 runs (14 atoms, 32 k-points, bands at 27 k-points): 8 s each on 4 vCPUs (AMD EPYC), summing to 24 s.", "Together these used 75 vCPU-minutes."]}}